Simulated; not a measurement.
{"material": "amorphous SiO₂/largely crystalline HfO₂ with an oxide layer of 50% C and 50% Gd", "family": "dipole layers between amorphous silica and largely crystalline hafnia", "design": {"dopant": "Gd", "codopant": "C", "share": 50}, "added_cations_1e14_per_cm2": {"C": 3.63, "Gd": 3.63}, "method": "Learned potentials made this structure. NEP89 quenched the two films, and PET-MAD relaxed them, and then, with every mass set to 25 u, melted the middle of the stack at 5000 K, held it at 3200 K for 4.5 ps, cooled it to 1400 K in 9 ps and then to 100 K, and relaxed it. r²SCAN in VASP at 420 eV (PAW, Γ point, dipole correction) then relaxed it for up to 12 steps, towards 0.12 eV/Å. Atoms tagged 0 stayed where the potentials put them, and those tagged 2 moved as one body. A threshold shift is the vacuum step of a blank, which is the same stack with a layer of HfO₂, less this stack's. The learned potential is poor for open 4f shells, so it melted Y in place of Gd, and only the DFT relaxation tells the two apart. There Gd is trivalent, with its 4f electrons held in the core, so their levels are left out of the gap. In trials with C alone, no chain of bonds joined the silica to the hafnia in 12 of 16 cells. The shift of such a cell is that of two separate faces with the oxide between them, and not of a bonded gate stack. About half of the carbon was free CO₂. Our DFT code has no PAW file of Eu, Gd or Yb with 4f in the core, so VASP calculated these cells. The undoped ones are our DFT code's.", "check_against_measurements": "This method missed its check: for six elements, differences between mean shifts were 0.32 V off, where 0.25 was allowed and predicting no change gives 0.44. That supports a large change's direction, and not its size. The other quantities are unchecked. No measured shift was compared for C. Measured with Gd alone, in other stacks: about −0.35 V from a cap of unknown dose, though +0.11 V without the gate's silicon overlayer (Caraveo-Frescas et al., Applied Physics Letters, 2012).", "limits": "There is no silicon channel, gate metal or fixed charge, and the layer was put at the interface by hand. The potentials have no explicit long-range electrostatics. PET-MAD's energies favour large dipoles more than r²SCAN's do, so it probably exaggerates differences between layers. The slab's free faces can set its gap. The melt's height is fixed by an assumed volume for each oxide, which the added thickness mostly repeats.", "note": "This is one small glass. Its step scatters from glass to glass by 0.6 to 1.2 V, depending on the layer, so only the mean of many is a prediction. A state's shares are of its weight inside VASP's PAW spheres, and another division would give other shares.", "zero_of_the_shifts": "The blank only adds HfO₂ to HfO₂, which should shift nothing, yet its vacuum step lies 0.26 ± 0.05 V from that of the stack with no layer, for an unknown cause. So the zero of these shifts is unsure by about that much, and those from the blank were mostly more negative than the measured ones.", "threshold_shift_of_all_cells_V": {"mean": -0.53, "standard_error": 0.09, "cells": 125, "mean_from_the_stack_with_no_layer": -0.276}, "r2SCAN": {"vacuum_step_hafnia_less_silica_eV": -2.026, "slab_gap_eV": 4.014, "highest_filled_state_shares": {"O": 0.99, "Si": 0.01, "Hf": 0.0, "Gd": 0.0, "C": 0.0}, "lowest_empty_state_shares": {"O": 0.14, "Si": 0.0, "Hf": 0.84, "Gd": 0.01, "C": 0.01}, "threshold_shift_V": 0.382, "largest_force_left_eV_per_angstrom": 0.224, "dopants": {"C": {"effective_coordination_number": 2.48, "oxygen_bond_angstrom": 1.229, "share_of_its_oxygens_on_Si": 0.0, "share_of_its_oxygens_on_Hf": 0.3}, "Gd": {"effective_coordination_number": 5.04, "oxygen_bond_angstrom": 2.302, "share_of_its_oxygens_on_Si": 0.21, "share_of_its_oxygens_on_Hf": 0.63}}, "Si_O_Si_bridges": 44, "oxygens_on_one_Si": 8, "O_O_bonds": 0}, "structure_from_the_learned_potentials": {"cell_angstrom": [10.5, 10.5, 30.0], "elements": "O Si Si O O Si Si O O Si O O Si O O O O O Si O O O O O O O O O Si O O Si O O O Si Si O O O Si O O O Si O O Si O O Si Si Si O Si O O O O Si O O Si Si Si O Si Si O O O O O O Hf O Hf Hf O O O O Hf Hf O Hf O O O O O O Hf Hf O O Hf Hf O O Hf O O Hf Hf O O O O Hf Hf O O Hf O O Hf O O O O O Hf O O Hf O Hf O Hf O O O O Hf O O O Hf O O O O Hf O O O O O O Gd O C O C C O O Gd Gd O C O Gd O O", "tags": "0111010000010110100011110101010100000000111101111010001110010101110110011122112221212211122212112211221222211112112111221212121112222212112211211111111111111111111111", "positions_angstrom": [[0.079, 10.281, 7.792], [8.33, 5.454, 13.813], [8.352, 5.576, 10.797], [1.256, 3.799, 9.984], [1.404, 2.57, 7.588], [6.837, 3.294, 9.268], [5.028, 10.358, 7.156], [2.867, 2.865, 5.478], [10.083, 4.404, 7.812], [9.795, 4.608, 6.2], [2.537, 8.238, 8.56], [7.635, 2.284, 10.326], [1.362, 2.436, 5.967], [0.682, 9.99, 12.467], [6.117, 0.177, 11.02], [9.0, 10.304, 5.633], [8.635, 7.071, 10.236], [5.268, 10.115, 8.735], [1.043, 3.939, 8.388], [8.203, 4.44, 5.849], [0.154, 8.742, 10.068], [5.476, 5.566, 11.92], [3.23, 2.666, 13.437], [8.761, 9.496, 11.768], [4.459, 1.349, 6.853], [1.89, 7.613, 13.631], [0.972, 0.906, 5.576], [5.742, 7.985, 10.352], [0.024, 10.211, 6.155], [9.758, 4.807, 10.986], [4.045, 9.175, 6.623], [6.187, 1.816, 11.034], [6.815, 3.069, 7.632], [0.403, 8.743, 5.633], [2.076, 5.134, 7.993], [9.358, 0.05, 8.844], [3.682, 5.298, 8.215], [0.218, 3.483, 5.44], [10.279, 6.094, 5.75], [7.656, 1.917, 5.513], [4.835, 6.644, 10.874], [10.207, 7.527, 12.361], [8.192, 6.563, 14.978], [1.656, 5.246, 12.298], [0.621, 7.326, 6.373], [4.202, 5.644, 9.716], [7.241, 4.23, 14.071], [6.342, 9.503, 9.853], [7.949, 9.477, 9.358], [2.228, 7.192, 6.163], [0.572, 8.555, 13.319], [4.264, 2.882, 6.324], [7.805, 0.562, 6.378], [8.265, 0.832, 7.923], [9.833, 0.258, 11.816], [5.391, 2.726, 9.866], [7.36, 4.795, 9.752], [6.435, 10.212, 6.374], [4.238, 3.925, 7.581], [2.716, 6.415, 12.863], [4.31, 6.599, 7.462], [1.237, 6.442, 10.135], [3.308, 7.849, 7.172], [0.842, 5.086, 10.916], [1.119, 7.745, 9.211], [9.939, 0.71, 10.216], [7.058, 3.302, 6.061], [9.447, 8.19, 11.071], [3.533, 7.211, 11.694], [5.545, 3.432, 5.445], [0.199, 7.421, 7.958], [9.351, 1.438, 12.775], [0.209, 8.68, 18.78], [4.131, 2.884, 18.416], [4.232, 3.728, 23.034], [0.35, 3.731, 24.509], [5.505, 8.984, 20.444], [5.226, 4.217, 13.423], [5.648, 5.483, 22.552], [3.118, 5.478, 22.746], [2.792, 0.227, 24.557], [7.203, 9.874, 19.929], [6.896, 1.977, 24.135], [8.553, 8.461, 19.675], [8.369, 5.478, 22.747], [6.897, 8.977, 24.135], [1.786, 6.173, 19.794], [9.579, 2.074, 18.772], [8.388, 8.124, 17.693], [8.041, 7.227, 24.559], [5.601, 3.731, 24.507], [5.645, 1.981, 22.549], [5.482, 3.97, 17.247], [1.647, 8.976, 24.136], [6.808, 2.576, 17.77], [9.777, 7.304, 20.933], [1.646, 5.477, 24.137], [4.233, 7.228, 23.036], [2.772, 8.637, 19.371], [9.554, 1.161, 15.956], [1.646, 1.977, 24.135], [0.351, 0.231, 24.508], [9.526, 3.676, 20.948], [9.484, 3.728, 23.035], [9.483, 7.23, 23.035], [0.35, 7.233, 24.511], [0.396, 1.982, 22.551], [1.726, 0.633, 20.224], [9.807, 10.442, 20.812], [1.568, 7.035, 17.993], [0.063, 5.372, 20.472], [3.119, 8.977, 22.747], [4.994, 3.786, 15.401], [5.81, 5.618, 20.397], [8.042, 0.227, 24.557], [9.764, 4.663, 13.971], [8.636, 6.236, 16.899], [6.925, 3.945, 20.023], [2.791, 7.225, 24.559], [3.118, 1.98, 22.746], [9.414, 5.53, 18.862], [8.368, 8.979, 22.747], [0.2, 1.945, 20.363], [2.792, 3.727, 24.56], [7.007, 7.258, 20.131], [9.482, 0.229, 23.034], [4.599, 0.211, 20.887], [3.027, 4.353, 19.217], [4.311, 3.912, 20.871], [4.232, 0.229, 23.034], [5.6, 0.232, 24.507], [0.398, 5.483, 22.552], [8.369, 1.979, 22.745], [5.6, 7.231, 24.51], [1.053, 9.385, 20.526], [0.397, 8.981, 22.551], [5.71, 8.715, 14.834], [3.077, 8.207, 17.236], [6.897, 5.477, 24.136], [5.647, 8.981, 22.552], [4.702, 5.464, 18.703], [2.161, 5.152, 17.42], [8.042, 3.727, 24.559], [8.389, 3.622, 18.512], [7.064, 5.211, 17.502], [1.359, 3.609, 20.029], [0.194, 6.793, 16.577], [7.948, 5.926, 12.331], [0.735, 2.497, 15.395], [3.6, 5.514, 13.862], [0.816, 4.746, 15.644], [5.794, 2.462, 12.471], [3.427, 1.573, 13.801], [1.08, 0.63, 16.634], [6.63, 9.304, 15.182], [0.344, 1.434, 16.029], [4.763, 9.034, 18.448], [4.539, 7.216, 20.965], [9.879, 9.48, 16.591], [8.886, 2.661, 14.393], [10.398, 8.921, 14.716], [3.565, 8.67, 18.341], [7.558, 9.921, 15.537], [5.504, 2.124, 20.125], [9.382, 4.232, 16.628], [3.63, 0.506, 14.175]]}, "structure_after_r2SCAN": {"cell_angstrom": [10.5, 10.5, 30.0], "elements": "O Si Si O O Si Si O O Si O O Si O O O O O Si O O O O O O O O O Si O O Si O O O Si Si O O O Si O O O Si O O Si O O Si Si Si O Si O O O O Si O O Si Si Si O Si Si O O O O O O Hf O Hf Hf O O O O Hf Hf O Hf O O O O O O Hf Hf O O Hf Hf O O Hf O O Hf Hf O O O O Hf Hf O O Hf O O Hf O O O O O Hf O O Hf O Hf O Hf O O O O Hf O O O Hf O O O O Hf O O O O O O Gd O C O C C O O Gd Gd O C O Gd O O", "tags": "0111010000010110100011110101010100000000111101111010001110010101110110011122112221212211122212112211221222211112112111221212121112222212112211211111111111111111111111", "positions_angstrom": [[0.079, 10.281, 7.792], [8.223, 5.506, 13.656], [8.338, 5.616, 10.679], [1.258, 3.802, 9.989], [1.404, 2.57, 7.588], [6.829, 3.302, 9.248], [5.028, 10.358, 7.156], [2.867, 2.865, 5.478], [10.083, 4.404, 7.812], [9.795, 4.608, 6.2], [2.537, 8.238, 8.56], [7.662, 2.299, 10.284], [1.362, 2.436, 5.967], [0.681, 9.989, 12.468], [6.156, 0.161, 10.997], [9.0, 10.304, 5.633], [8.674, 7.099, 10.133], [5.268, 10.115, 8.735], [1.043, 3.939, 8.388], [8.203, 4.44, 5.849], [0.182, 8.758, 10.061], [5.451, 5.533, 11.862], [3.141, 2.652, 13.013], [8.772, 9.49, 11.752], [4.459, 1.349, 6.853], [1.91, 7.626, 13.576], [0.972, 0.906, 5.576], [5.754, 7.975, 10.334], [0.024, 10.211, 6.155], [9.725, 4.829, 10.909], [4.045, 9.175, 6.623], [6.233, 1.79, 11.0], [6.815, 3.069, 7.632], [0.403, 8.743, 5.633], [2.076, 5.134, 7.993], [9.358, 0.05, 8.844], [3.682, 5.298, 8.215], [0.218, 3.483, 5.44], [10.279, 6.094, 5.75], [7.656, 1.917, 5.513], [4.838, 6.644, 10.841], [10.206, 7.517, 12.32], [8.153, 6.591, 14.838], [1.578, 5.26, 12.325], [0.621, 7.326, 6.373], [4.193, 5.639, 9.706], [7.073, 4.361, 13.959], [6.357, 9.492, 9.83], [7.967, 9.474, 9.347], [2.228, 7.192, 6.163], [0.577, 8.539, 13.282], [4.264, 2.882, 6.324], [7.805, 0.562, 6.378], [8.265, 0.832, 7.923], [9.842, 0.258, 11.796], [5.4, 2.719, 9.874], [7.333, 4.817, 9.674], [6.435, 10.212, 6.374], [4.238, 3.925, 7.581], [2.708, 6.417, 12.823], [4.31, 6.599, 7.462], [1.248, 6.446, 10.14], [3.308, 7.849, 7.172], [0.812, 5.091, 10.9], [1.124, 7.744, 9.207], [9.956, 0.707, 10.202], [7.058, 3.302, 6.061], [9.456, 8.196, 11.028], [3.533, 7.199, 11.662], [5.545, 3.432, 5.445], [0.199, 7.421, 7.958], [9.346, 1.461, 12.698], [0.192, 8.392, 18.47], [4.07, 2.616, 18.069], [4.22, 3.394, 22.656], [0.339, 3.396, 24.131], [5.446, 8.661, 20.082], [5.155, 4.154, 13.292], [5.636, 5.148, 22.174], [3.106, 5.143, 22.368], [2.78, -0.108, 24.179], [7.11, 9.627, 19.608], [6.884, 1.642, 23.757], [8.511, 8.231, 19.479], [8.358, 5.144, 22.369], [6.885, 8.642, 23.757], [1.722, 5.882, 19.435], [9.467, 1.705, 18.463], [8.344, 7.846, 17.535], [8.03, 6.892, 24.181], [5.589, 3.396, 24.129], [5.633, 1.646, 22.171], [5.436, 3.72, 16.972], [1.635, 8.641, 23.758], [6.752, 2.284, 17.441], [9.74, 6.96, 20.592], [1.635, 5.142, 23.759], [4.222, 6.894, 22.658], [2.763, 8.325, 18.981], [9.469, 1.074, 15.696], [1.635, 1.643, 23.757], [0.339, -0.104, 24.13], [9.516, 3.344, 20.596], [9.472, 3.393, 22.657], [9.471, 6.895, 22.657], [0.338, 6.898, 24.133], [0.384, 1.647, 22.173], [1.667, 0.323, 19.838], [9.765, 10.082, 20.454], [1.553, 6.757, 17.639], [0.027, 5.049, 20.114], [3.107, 8.642, 22.369], [4.882, 3.512, 15.16], [5.79, 5.319, 20.058], [8.03, -0.108, 24.18], [9.603, 4.625, 13.769], [8.615, 6.005, 16.686], [6.89, 3.666, 19.676], [2.78, 6.89, 24.181], [3.106, 1.645, 22.368], [9.348, 5.19, 18.558], [8.357, 8.644, 22.369], [0.168, 1.629, 19.99], [2.781, 3.392, 24.182], [6.974, 6.99, 19.894], [9.471, -0.106, 22.656], [4.532, -0.138, 20.543], [2.985, 4.073, 18.874], [4.27, 3.616, 20.514], [4.22, -0.106, 22.656], [5.588, -0.102, 24.13], [0.386, 5.148, 22.174], [8.357, 1.644, 22.367], [5.588, 6.897, 24.132], [1.068, 9.065, 20.161], [0.385, 8.647, 22.173], [5.702, 8.368, 14.327], [3.071, 7.9, 16.838], [6.886, 5.142, 23.758], [5.636, 8.646, 22.174], [4.657, 5.185, 18.383], [2.187, 4.907, 17.082], [8.031, 3.392, 24.181], [8.351, 3.312, 18.154], [7.02, 4.95, 17.208], [1.297, 3.292, 19.608], [0.147, 6.426, 16.312], [7.88, 6.01, 12.183], [0.709, 2.352, 15.132], [3.55, 5.457, 13.809], [0.89, 4.57, 15.183], [5.878, 2.402, 12.461], [3.293, 1.557, 13.432], [0.971, 0.541, 16.471], [6.573, 8.963, 14.803], [0.268, 1.326, 15.789], [4.764, 8.738, 18.06], [4.488, 6.89, 20.6], [9.698, 9.444, 16.499], [8.631, 2.65, 14.289], [10.413, 8.823, 14.701], [3.564, 8.367, 17.941], [7.427, 9.614, 15.293], [5.485, 1.786, 19.711], [9.266, 3.942, 16.319], [3.437, 0.486, 13.847]]}, "run_times": ["melt and quench of 2 cells with the learned potential PET-MAD, 64 runs (166 atoms): 3,452 to 7,091 s each on 4 vCPUs (AMD EPYC).", "r²SCAN relaxation in VASP, 126 runs (166 atoms): 1,033 to 8,499 s each on 16 vCPUs (AMD EPYC, Intel Xeon).", "HSE06 single point in VASP, 4 runs (166 atoms): 1,476 to 3,916 s each on 16 vCPUs (AMD EPYC)."]}